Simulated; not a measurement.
{"material": "amorphous Si₆₁Al₃₀Zr₉ oxynitride with 51% N", "family": "silicate glasses and oxynitrides", "design": {"base": "Si", "second": "Al", "second_percent": 30, "third": "Zr", "third_percent": 9, "fourth": null, "fourth_percent": 0, "nitrogen": 51}, "nominal_atomic_percent": {"Al": 12.13, "N": 30.39, "O": 29.19, "Si": 24.66, "Zr": 3.64}, "method": "One cell of this glass, which learned potentials quenched from the melt and DFT then relaxed. One cell's values scatter about the glass's. Springs kept the hot anions from pairing. So fast a quench leaves more disorder than a real glass has, and the composition may really crystallise or unmix. VASP then calculated the cells in r²SCAN+rVV10 at one k-point, without spin. A cell counts as relaxed if no force is over 0.15 eV/Å. A learned potential proposes how the ions follow a strain or a field, and directions in which it slides are pinned. That can leave one cell's modulus a fifth too high. The moduli are Voigt's averages, an upper bound. Neighbours are counted within 1.32 times the cation's usual distance to its three nearest anions, and their means are over the cations. The mean bond length averages each kind of bond's median. The formation energy is from the elements' crystals and molecules, whose runs had their own cutoff and k-meshes, with no correction. The electrons' responses are plain r²SCAN's. The spectrum is of independent electrons on a finer mesh, with the empty bands raised by HSE06's shift. Tauc's line is fitted where α is 30,000 to 200,000 per cm, and no gap is given where it ends well below the cells' lowest transitions. The index is at 633 nm, from ε∞ in a finite field, with that spectrum's dispersion.", "check_against_measurements": {"summary": "Against measurements on dense films and bulk glasses of oxides and oxynitrides, this method's mean error, and its root-mean-square error in a change, were: density 1% low and 5% (45 cases); Young's modulus 18% low and 21% (29 cases); index 1% high and 3% (34 cases); dielectric constant κ 3% low and 37% (76 cases); Tauc gap 13% low and 23% (31 cases, and 1 with no value). Over amorphous materials of all sorts, they were 1% high and 2% for 50 bond lengths, and 1% high and 13% for 53 coordination numbers. No formation energy or thermal conductivity was compared.", "properties": {"density": {"bar": "met", "least_change_taken_as_resolved": "12%"}, "Young's modulus": {"bar": "missed, with an error in a change of 21% (23% among films), against a bar of 11% and 64% for predicting no change", "least_change_taken_as_resolved": "26%"}, "refractive index": {"bar": "missed, with an error in a change of 4.1% among films, against a bar of 3.5% and 19% for predicting no change", "least_change_taken_as_resolved": "7%"}, "dielectric constant κ": {"bar": "missed, with an error in a change of 37% (45% among films), against a bar of 15% and 90% for predicting no change", "least_change_taken_as_resolved": "57%"}, "Tauc gap": {"bar": "missed, with an error in a change of 23%, against a bar of 9% and 39% for predicting no change", "least_change_taken_as_resolved": "26%"}, "mean bond length": {"bar": "missed, with an error in a change of 2.7% among films, against a bar of 2% and 22% for predicting no change", "least_change_taken_as_resolved": "4%"}, "mean coordination number": {"bar": "missed, with an error in a change of 13% (15% among films), against a bar of 10% and 69% for predicting no change", "least_change_taken_as_resolved": "17%"}}}, "atoms_in_the_cell": {"Al": 12, "N": 30, "O": 29, "Si": 24, "Zr": 4}, "density_g_per_cm3": 3.221, "youngs_modulus_gpa": 176.228, "mean_coordination": 4.25, "mean_bond_length_angstrom": 1.806, "formation_energy_ev_per_atom": -2.079, "bulk_modulus_gpa": 123.81, "shear_modulus_gpa": 69.778, "failures": [], "structure_from_the_learned_potential": {"cubic_cell_side_angstrom": 10.51, "positions_angstrom": {"Al": [[3.562, 1.964, 10.409], [4.938, 9.703, 6.845], [5.129, 8.469, 2.041], [7.588, 5.287, 1.82], [6.019, 1.01, 1.999], [8.861, 9.806, 9.087], [10.276, 10.413, 6.009], [0.604, 10.306, 2.781], [6.639, 6.542, 4.373], [6.146, 9.351, 4.403], [3.219, 6.657, 6.567], [0.53, 1.704, 0.097]], "N": [[5.759, 0.849, 5.923], [2.282, 9.934, 3.315], [0.766, 8.875, 5.427], [4.066, 5.12, 7.142], [2.083, 1.231, 9.713], [9.997, 0.811, 9.176], [3.069, 2.93, 1.466], [5.346, 1.253, 0.214], [5.848, 9.045, 0.451], [1.709, 3.835, 7.677], [8.738, 8.718, 0.034], [4.857, 6.341, 4.885], [3.839, 7.122, 2.182], [9.234, 6.157, 2.279], [6.998, 6.536, 0.626], [8.699, 0.825, 6.709], [6.997, 5.013, 3.487], [1.301, 6.73, 7.039], [9.633, 8.943, 2.893], [9.579, 8.781, 7.592], [2.539, 7.19, 4.727], [1.031, 1.015, 6.906], [10.473, 6.299, 4.355], [5.638, 2.662, 2.805], [9.974, 0.774, 4.07], [3.604, 1.909, 4.254], [1.679, 9.289, 8.475], [5.067, 10.193, 3.04], [4.492, 10.056, 8.626], [7.86, 2.453, 4.671]], "O": [[9.054, 5.554, 9.805], [3.581, 4.606, 3.479], [7.719, 0.533, 2.129], [7.127, 10.199, 8.985], [9.859, 3.125, 7.763], [7.17, 7.357, 8.841], [3.363, 7.84, 10.071], [0.689, 3.504, 0.18], [3.825, 8.088, 7.371], [6.795, 5.81, 6.237], [5.551, 3.588, 5.357], [7.685, 10.221, 4.542], [7.398, 3.848, 0.819], [1.306, 7.684, 1.252], [2.512, 5.47, 0.315], [3.652, 9.797, 5.341], [6.329, 7.978, 3.28], [4.119, 3.321, 9.306], [8.209, 7.455, 4.759], [0.229, 0.796, 1.484], [9.677, 3.631, 3.192], [1.246, 4.877, 2.393], [6.524, 4.816, 8.86], [3.837, 2.42, 6.958], [9.248, 5.952, 7.156], [0.473, 7.021, 9.304], [0.194, 3.057, 5.373], [7.634, 2.273, 8.781], [6.219, 8.711, 6.09]], "Si": [[9.587, 2.465, 4.33], [1.895, 4.14, 1.075], [7.439, 5.851, 9.632], [0.598, 8.059, 8.005], [2.738, 7.024, 0.843], [8.701, 10.382, 3.204], [3.95, 3.093, 2.923], [6.659, 3.459, 3.909], [7.153, 8.104, 10.489], [8.986, 1.764, 8.102], [3.39, 3.725, 7.855], [0.92, 7.132, 5.421], [3.663, 0.256, 3.826], [3.687, 6.247, 3.66], [2.296, 8.954, 4.698], [4.656, 2.126, 5.633], [7.437, 1.06, 5.621], [10.349, 5.109, 3.116], [0.764, 2.692, 6.862], [5.706, 10.314, 9.802], [3.32, 8.833, 8.786], [9.35, 7.396, 3.569], [1.224, 0.448, 8.523], [5.319, 5.178, 6.039]], "Zr": [[0.081, 5.182, 8.325], [6.33, 3.12, 9.92], [8.0, 7.456, 6.904], [9.965, 7.272, 0.589]]}}, "structure_relaxed_by_dft": {"cubic_cell_side_angstrom": 10.502, "positions_angstrom": {"Al": [[3.559, 1.963, 10.408], [4.92, 9.674, 6.843], [5.131, 8.479, 2.041], [7.582, 5.287, 1.821], [6.02, 1.023, 1.993], [8.862, 9.811, 9.077], [10.238, 10.337, 6.084], [0.595, 10.298, 2.779], [6.629, 6.549, 4.383], [6.115, 9.371, 4.409], [3.236, 6.651, 6.544], [0.528, 1.715, 0.091]], "N": [[5.748, 0.833, 5.89], [2.275, 9.924, 3.307], [0.754, 8.847, 5.405], [4.062, 5.113, 7.145], [2.084, 1.241, 9.706], [9.991, 0.829, 9.171], [3.067, 2.93, 1.471], [5.336, 1.252, 0.219], [5.848, 9.043, 0.451], [1.706, 3.817, 7.648], [8.744, 8.71, 0.014], [4.845, 6.332, 4.903], [3.851, 7.118, 2.182], [9.229, 6.142, 2.279], [7.003, 6.536, 0.625], [8.677, 0.825, 6.717], [6.989, 5.019, 3.492], [1.311, 6.715, 7.042], [9.62, 8.926, 2.877], [9.6, 8.815, 7.566], [2.534, 7.176, 4.714], [1.023, 0.999, 6.901], [10.457, 6.27, 4.363], [5.627, 2.668, 2.807], [9.957, 0.761, 4.052], [3.585, 1.915, 4.257], [1.68, 9.279, 8.483], [5.053, 10.204, 3.023], [4.49, 10.05, 8.622], [7.857, 2.448, 4.658]], "O": [[9.056, 5.537, 9.799], [3.574, 4.604, 3.485], [7.709, 0.531, 2.125], [7.125, 10.184, 8.972], [9.841, 3.131, 7.73], [7.173, 7.353, 8.83], [3.373, 7.831, 10.065], [0.692, 3.521, 0.162], [3.816, 8.087, 7.356], [6.801, 5.81, 6.24], [5.553, 3.582, 5.363], [7.672, 10.208, 4.541], [7.383, 3.851, 0.822], [1.317, 7.685, 1.261], [2.523, 5.469, 0.318], [3.653, 9.777, 5.324], [6.302, 7.983, 3.299], [4.1, 3.326, 9.306], [8.207, 7.45, 4.756], [0.252, 0.798, 1.477], [9.673, 3.606, 3.159], [1.249, 4.876, 2.394], [6.511, 4.819, 8.85], [3.852, 2.407, 6.966], [9.249, 5.984, 7.16], [0.469, 7.016, 9.304], [0.201, 3.049, 5.342], [7.616, 2.281, 8.78], [6.211, 8.696, 6.085]], "Si": [[9.582, 2.444, 4.305], [1.898, 4.141, 1.076], [7.442, 5.842, 9.628], [0.605, 8.047, 8.005], [2.751, 7.021, 0.85], [8.689, 10.365, 3.203], [3.943, 3.093, 2.93], [6.662, 3.459, 3.901], [7.154, 8.104, 10.48], [8.971, 1.776, 8.098], [3.385, 3.717, 7.848], [0.921, 7.105, 5.421], [3.649, 0.262, 3.814], [3.692, 6.244, 3.66], [2.282, 8.938, 4.682], [4.65, 2.12, 5.626], [7.433, 1.06, 5.617], [10.336, 5.09, 3.115], [0.761, 2.677, 6.833], [5.704, 10.311, 9.793], [3.321, 8.826, 8.782], [9.349, 7.382, 3.567], [1.234, 0.452, 8.519], [5.322, 5.171, 6.054]], "Zr": [[0.088, 5.17, 8.319], [6.305, 3.129, 9.915], [7.982, 7.47, 6.893], [9.965, 7.277, 0.6]]}}, "run_times": ["melt and quench on the learned potential PET-MAD-S 1.6 (with VASP's single points, to correct its pressure), 6 runs (99 atoms): 3,667 to 6,708 s each on 4 vCPUs (AMD EPYC, Intel Xeon).", "r²SCAN+rVV10 relaxation in VASP, 6 runs (99 atoms): 121 to 372 s each on 16 vCPUs (AMD EPYC, Intel Xeon).", "r²SCAN response to a field in VASP, 4 runs (99 atoms): 757 to 1,516 s each on 16 vCPUs (AMD EPYC, Intel Xeon).", "r²SCAN+rVV10 force constants in VASP, 4 runs (99 atoms): 246 to 563 s each on 16 vCPUs (AMD EPYC).", "r²SCAN+rVV10 elastic constants in VASP, 6 runs (99 atoms): 416 to 1,163 s each on 16 vCPUs (AMD EPYC, Intel Xeon).", "HSE06 levels in VASP, 4 runs (99 atoms): 97 to 209 s each on 16 vCPUs (AMD EPYC, Intel Xeon).", "r²SCAN optical spectrum in VASP, 4 runs (99 atoms): 488 to 549 s each on 16 vCPUs (AMD EPYC)."]}